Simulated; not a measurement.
{"formula": "VCr3", "space_group": "Immm", "property": "orbital make-up of the electronic states", "method": {"name": "r²SCAN, with Löwdin's projections of the states", "program": "our DFT code", "known_error": "In our tests on 61 crystals, our DFT code and VASP agreed within 0.05 eV on a centre and 1 point on a share nine times in ten, but another choice of orbitals often changes a share by 10 to 60% of itself, and typically moves a centre by 0.1 eV, or by 0.3 for an early metal's d and 0.7 for a metal's p."}, "notes": ["Our DFT code projects the states on free atoms' orbitals, made orthogonal by Löwdin's method, and our own script averages over energy, so counts and shares are approximate.", "A shell's centre is the mean energy of the middle 80% of its filled states, over all its element's atoms, and its marks are the means around their 10% and 90% points. Its count includes its share of the bonds, so a formally empty shell has one too.", "Energies are from the Fermi level, and states are counted down to −17 eV. A shell may have gaps between its marks, so its centre is a mean and needn't be a level. Weight in a distant band can pull a mark far out, and the centre too.", "Densities of states are of both spins, and are converged to about 5%, except beside narrow peaks and in dips. Those at the Fermi level are averaged over about 0.1 eV, so beside a steep edge they take in its tail.", "The rest of the states lies in shells that aren't named, such as most elements' outer s, or in no orbital, as between the atoms. Most metals' empty p shells aren't projected on, so their neighbours' counts and shares take in part of that weight.", "The remaining notes are on the crystal's structure and ground state.", "r²SCAN puts the magnetic metals Cr, Fe and Co too low in energy beside many of their compounds, so one that has been made can seem unstable, most of all where that element is among its competing phases.", "r²SCAN can give a metal moments that are too large, or that the real one lacks, and can choose the wrong order."], "values": {"filled_shells": {"V 3d": {"electrons_per_atom": 3.9, "centre_eV": -1.44, "lower_mark_eV": -3.2, "upper_mark_eV": -0.3}, "Cr 3d": {"electrons_per_atom": 5.1, "centre_eV": -1.83, "lower_mark_eV": -3.3, "upper_mark_eV": -0.6}}, "states_at_the_fermi_level_per_eV_per_atom": 0.64, "mean_states_per_eV_per_atom_in_ranges_from_the_fermi_level": {"−1.5 to 0 eV": 1.56, "−0.3 to 0 eV": 0.95, "0 to 0.3 eV": 0.49, "0 to 1.5 eV": 0.33}, "shares_at_the_fermi_level_percent": {"Cr 3d": 42, "V 3d": 39, "the rest": 19}, "states_at_the_fermi_level_per_eV_per_atom_of_its_element": {"V 3d": 0.99, "Cr 3d": 0.36}}, "structure": {"cell": {"a": 2.922, "b": 4.181, "c": 8.451}, "sites": [["V", "2a", 0, 0, 0], ["Cr", "2c", 0.5, 0.5, 0], ["Cr", "4j", 0.5, 0, 0.2515]], "relaxed_in": "r²SCAN", "starting_structure": "a calculated one from the Open Quantum Materials Database"}, "ground_state": {"method": "r²SCAN", "program": "our DFT code", "energy_above_hull_meV_per_atom": 31, "magnetic_order": "antiferromagnetic"}, "notes_on_the_results": {"notes": ["Within 1.5 eV of the Fermi level the density of states, per eV and atom and averaged over about 0.1 eV, is highest (2.24) at −1.10 eV. It stays above half of that from −2.43 to −0.23 eV. Within 1.5 eV of the Fermi level it is lowest (0.15) at +0.65 eV."]}, "run_times": {"this_property": ["Our DFT code, r²SCAN single point with density of states (8 atoms, 540 k-points, 2,816-point k-mesh for the density of states, spin-polarised): 29 s on 16 vCPUs (AMD EPYC)."]}}